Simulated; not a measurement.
{"formula": "PtS2", "space_group": "P-3m1", "property": "spin–orbit splittings at the band edges", "method": {"name": "r²SCAN with spin–orbit coupling", "program": "dft", "known_error": "In our tests on 11 semiconductors with no atom heavier than tellurium, r²SCAN's split-off energies were typically 5% under the measured ones (in Carrier and Wei, arXiv:cond-mat/0403409), while its gaps are usually too narrow, and its spin splittings have had only one test against measurement (Sakano et al., arXiv:1205.3005)."}, "notes": ["The bands, and so the gap, were made self-consistent with spin–orbit coupling, with no atom moved.", "The crystal has an inversion, which with time reversal keeps every level twofold, so no band's spins are split.", "Coordinates of k are in the reciprocal axes of the conventional cell."], "caution": "The crystal's structure or ground state is in some doubt; see the notes after the results.", "values": {"r²SCAN_gap_without_the_coupling_eV": 0.8, "r²SCAN_gap_with_the_coupling_eV": 0.85, "valence_top_at": "near k = (0, 0.17, 0.18)", "conduction_bottom_at": "near k = (0, 0.28, 0.31)", "valence_spin_splitting_meV": 0, "valence_spin_splitting_coefficient_α_eV_Å": 0, "conduction_spin_splitting_meV": 0, "conduction_spin_splitting_coefficient_α_eV_Å": 0}, "measured": ["Measured: band gap 0.95 eV.", "Measured: band gap 0.95 eV (layer-type structure)."], "structure": {"cell": {"a": 3.552, "c": 5.128}, "sites": [["Pt", "1a", 0, 0, 0], ["S", "2d", "1/3", "2/3", 0.2391]], "relaxed_in": "r²SCAN+rVV10", "starting_structure": "a calculated one from the Open Quantum Materials Database"}, "ground_state": {"method": "r²SCAN+rVV10", "program": "dft", "energy_above_hull_meV_per_atom": 0, "magnetic_order": "none"}, "notes_on_the_results": {"notes": ["Without the coupling, neither edge is a threefold level that lies clear of the other bands, so no split-off energy is given.", "The remaining notes are on the crystal's structure and ground state.", "The crystal's relaxation began in space group C2/m with 3 atoms in the primitive cell, and ended within 0.03 Å of the higher symmetry of space group P-3m1.", "At its size, the gap in r²SCAN+rVV10 is typically 20 to 40% too narrow, by our tests, and can be under half the real one."]}, "run_times": {"this_property": ["r²SCAN single point, 2 runs (3 atoms): 4 s (240 k-points) and 8 s (864 k-points) on 4 vCPUs.", "r²SCAN single point with band energies, 3 runs (3 atoms, 450 k-points): from 4 s (bands at 47 k-points) to 7 s (bands at 232 k-points) on 4 vCPUs, summing to 15 s.", "r²SCAN+SOC single point with band energies (3 atoms, 288 k-points, with a search for the band edges over many further k-points): 9 s on 4 vCPUs (Intel Xeon).", "Together these used 2.4 vCPU-minutes."]}}